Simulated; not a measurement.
{"formula": "Y4Co2Ga5", "space_group": "P2/m", "property": "plasma frequency and Fermi velocity", "method": {"name": "r²SCAN", "program": "The DFT code and BoltzTraP2 26.3.1", "known_error": "In our tests on 28 metals, its plasma frequencies missed the measured ones by 13% in the median and were mostly too high, most of all in the magnets Fe and FeSn, at 1.7 and 2.6 times the measured."}, "notes": ["BoltzTraP2 interpolated the bands from 932 irreducible k-points. The sums over the Fermi surface are at 300 K, without spin–orbit coupling. The plasma frequency is Drude's, unscreened. All electrons are taken to have one mean free path λ, which isn't calculated. Correlations that make electrons heavier are left out.", "These are the figures of the magnetic order that is given, and can change much with that order.", "The remaining notes are on the crystal's structure and ground state.", "r²SCAN puts the magnetic metals Cr, Fe and Co too low in energy beside many of their compounds, so one that has been made can seem unstable, most of all where that element is among its competing phases.", "r²SCAN can give a metal moments that are too large, or that the real one lacks, and can choose the wrong order."], "caution": "The crystal's structure or ground state is in some doubt; see the notes after the results.", "values": {"plasma_frequency_eV": 2.95, "rms_fermi_velocity_1e5_m_per_s": 3.45, "resistivity_times_mean_free_path_1e-16_ohm_m2": 22.2, "lowest_plasma_frequency_eV": 1.92, "highest_plasma_frequency_eV": 4.16, "resistivity_times_mean_free_path_along_best_axis_1e-16_ohm_m2": 12.3, "resistivity_times_mean_free_path_along_worst_axis_1e-16_ohm_m2": 43.2}, "structure": {"cell": {"a": 7.011, "b": 3.567, "c": 8.971, "beta": 94.91}, "sites": [["Y", "2m", 0.2477, 0, 0.5602], ["Y", "2m", 0.331, 0, 0.1359], ["Co", "2n", 0.4402, 0.5, 0.3734], ["Ga", "1b", 0, 0.5, 0], ["Ga", "2n", 0.0638, 0.5, 0.3003], ["Ga", "2n", 0.3108, 0.5, 0.8401]], "relaxed_in": "r²SCAN", "starting_structure": "a guess, made by putting other elements into a structure that a learned potential had relaxed, and scaling its cell"}, "ground_state": {"method": "r²SCAN", "program": "dft", "energy_above_hull_meV_per_atom": 189, "magnetic_order": "antiferromagnetic", "kind_of_order_is_decided_in_this_method": false}, "notes_on_the_results": {"notes": ["The plasma frequency is 4.16 eV along b, 2.25 at 14° from [101] and 1.92 along [10−1], with a root mean square of 2.95. On their own k-mesh, these sums have 0.57 states per eV and atom at the Fermi level.", "The resistivity times λ is 12.3 × 10⁻¹⁶ Ω m² along b, 32.4 at 10° from [101] and 43.2 at 4° from [10−1], with a harmonic mean of 22.2.", "The remaining notes are on the crystal's structure and ground state.", "Started from a learned potential's guess instead, DFT relaxes the crystal into another form, with space group P2/m and 20.84 Å³ per atom, which is 30 meV per atom lower, and which the energy above the hull doesn't count.", "The magnetic order is undecided, since the lowest states are too close to rank with confidence."]}, "run_times": {"this_property": ["r²SCAN single point with band energies, 8 runs (22 atoms, 210 k-points, spin-polarised): from 62 s (bands at 50 k-points) to 2.7 min (bands at 466 k-points) on 16 vCPUs (AMD EPYC), summing to 16 min.", "BoltzTraP2, band interpolation and Boltzmann transport, 4 runs (22 atoms, 28 bands): from 4 s (50 irreducible k-points) to 10 s (932 irreducible k-points) on 4 vCPUs (Intel Xeon), summing to 25 s.", "Together these used 4.3 vCPU-hours."]}}